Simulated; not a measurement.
{"formula": "Ca2CuZn4Ga3", "space_group": "P-4m2", "property": "orbital make-up of the electronic states", "method": {"name": "r²SCAN, with Löwdin's projections of the states", "program": "our DFT code", "known_error": "In our tests on 61 crystals, our DFT code and VASP agreed within 0.05 eV on a centre and 1 point on a share nine times in ten, but another choice of orbitals often changes a share by 10 to 60% of itself, and typically moves a centre by 0.1 eV, or by 0.3 for an early metal's d and 0.7 for a metal's p."}, "notes": ["Our DFT code projects the states on free atoms' orbitals, made orthogonal by Löwdin's method, and our own script averages over energy, so counts and shares are approximate.", "A shell's centre is the mean energy of the middle 80% of its filled states, over all its element's atoms, and its marks are the means around their 10% and 90% points. Its count includes its share of the bonds, so a formally empty shell has one too.", "In our tests against measurement (in arXiv:1505.05245 and arXiv:2007.11150), r²SCAN put the d states of Zn and Cd 1.6 to 3.2 eV too high.", "Energies are from the Fermi level, and states are counted down to −12 eV, or −17 for Zn 3d, Ga 4s and Ga 4p. A shell may have gaps between its marks, so its centre is a mean and needn't be a level. Weight in a distant band can pull a mark far out, and the centre too.", "Densities of states are of both spins, and are converged to about 5%, except beside narrow peaks and in dips. Those at the Fermi level are averaged over about 0.1 eV, so beside a steep edge they take in its tail.", "The rest of the states lies in shells that aren't named, such as most elements' outer s, or in no orbital, as between the atoms. Most metals' empty p shells aren't projected on, so their neighbours' counts and shares take in part of that weight.", "The empty d shell of Ca is projected on for the shares, and not for the counts.", "The d shell of Ca is wide enough to take in part of the neighbours' states, so its weight at the Fermi level can be too high."], "structure": {"cell": {"a": 4.159, "c": 10.627}, "sites": [["Ca", "2g", 0, 0.5, 0.2459], ["Cu", "1a", 0, 0, 0], ["Zn", "1c", 0.5, 0.5, 0.5], ["Zn", "1d", 0, 0, 0.5], ["Zn", "2g", 0, 0.5, 0.8709], ["Ga", "1b", 0.5, 0.5, 0], ["Ga", "2g", 0, 0.5, 0.6383]], "relaxed_in": "r²SCAN", "starting_structure": "a calculated one from the Alexandria database"}, "values": {"filled_shells": {"Cu 3d": {"electrons_per_atom": 9.8, "centre_eV": -2.94, "lower_mark_eV": -3.6, "upper_mark_eV": -2.2}, "Zn 3d": {"electrons_per_atom": 10.0, "centre_eV": -7.49, "lower_mark_eV": -7.8, "upper_mark_eV": -7.2}, "Ga 4s": {"electrons_per_atom": 1.6, "centre_eV": -6.43, "lower_mark_eV": -8.9, "upper_mark_eV": -2.1}, "Ga 4p": {"electrons_per_atom": 3.4, "centre_eV": -2.48, "lower_mark_eV": -6.3, "upper_mark_eV": -0.4}}, "states_at_the_fermi_level_per_eV_per_atom": 0.42, "mean_states_per_eV_per_atom_in_ranges_from_the_fermi_level": {"−1.5 to 0 eV": 0.42, "−0.3 to 0 eV": 0.43, "0 to 0.3 eV": 0.37, "0 to 1.5 eV": 0.29}, "shares_at_the_fermi_level_percent": {"Ga 4p": 43, "Ca 3d": 25, "Cu 3d": 3, "Ga 4s": 3, "Zn 3d": 1, "the rest": 25}, "states_at_the_fermi_level_per_eV_per_atom_of_its_element": {"Ca 3d": 0.52, "Cu 3d": 0.12, "Zn 3d": 0.015, "Ga 4s": 0.037, "Ga 4p": 0.61}}, "ground_state": {"method": "r²SCAN", "program": "our DFT code", "energy_above_hull_meV_per_atom": 57, "magnetic_order": "none"}, "notes_on_the_results": {"notes": ["Within 1.5 eV of the Fermi level the density of states, per eV and atom and averaged over about 0.1 eV, is highest (0.47) at −1.05 eV. Within 1.5 eV of the Fermi level it is lowest (0.16) at the upper end of that range."]}, "run_times": {"this_property": ["Our DFT code, r²SCAN single point with density of states, 2 runs (10 atoms, 324 k-points, 1,792-point k-mesh for the density of states): 29 to 32 s each on 16 vCPUs (AMD EPYC).", "Of these, the runs added for the analysis of the shells (methods run: r²SCAN) used 8.5 vCPU-minutes.", "Of these, the runs added for the analysis of the Fermi level (methods run: r²SCAN) used 7.7 vCPU-minutes.", "A calculation may also rest on runs that weren't added for it."]}}